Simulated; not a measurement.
{"material": "HfMo₂ on Ge(001)", "family": "metallic compounds on silicon and germanium", "design": {"semiconductor": "Ge", "face": "(001)", "contact": "HfMo2"}, "name": "HfMo₂ on Ge(001)", "semiconductor": "Ge", "semiconductor_face": "(001)", "contact": "HfMo2", "contact_structure": "relaxed from COD 1522747", "contact_space_group": "Fd-3m", "spin": "none, so any magnetic order is left out", "terminating_element": null, "segregated_element": null, "method": "Periodic cells of alternating semiconductor and contact, each with two interfaces and its own orientation of the contact, which takes the strain. The learned potential PET-MAD chose each cell's endings and arrangement. Our DFT code then relaxed all but the semiconductor's middle in r²SCAN (PAW, 480 eV). A barrier joins r²SCAN's Fermi level to the bulk's HSE06 band edges through the electrostatic potential in that middle, with spin–orbit coupling in the valence edge. It and the interface energy are means of the cell's two interfaces. The interface energy is against the bulk semiconductor and the strained contact, whose strain energy is the learned potential's, at the chemical potentials given, which are in the middle of any range that is left free, and against the pure element for any added atoms. That with no reservoir has each cell at the potentials that favour it least, of those that the two crystals allow. A relaxation has settled once its forces are under 0.12 eV/Å and the next step promises under 0.03 eV, or once they are under 0.35 eV/Å and two steps have gained under 0.03 eV.", "check_against_measurements": {"summary": "This method failed its comparison with measurements on such contacts. Against published barriers of 12 compound contacts on Si and Ge, half of them sputtered nitrides and most with one reading, it was 0.30 eV off (root mean square). The difference between two contacts was 0.36 eV off, which is worse than the 0.26 eV of predicting none, and had the right sign in only 7 of 18 pairs that differ by 0.2 eV or more. Three of the nitrides, including the worst miss, had an amorphous layer at the interface, which the calculation lacks, but it fails without them too. SiGe and interface energies are unchecked. So these values are this method's, and aren't known to be a real contact's.", "properties": {}}, "known_limit": "In the comparison with measurements, six of the seven contacts on Ge whose electron barriers were calculated under 0.35 eV measure 0.49 to 0.60 eV. So a low calculated electron barrier on Ge, or a high one for holes, is probably not a real contact's.", "notes": ["every interface is clean and at 0 K; the search lets the outer 3 to 4 Å of each crystal mix, which for a reactive metal can take up most or all of the contact, as that may be only 11 Å thick", "the search is short and can miss the lowest arrangement, and the barriers have no image lowering or band bending", "the k-mesh is shifted to leave out the zone's centre, so states at a band's very edge aren't sampled; a negative barrier means that the Fermi level lies in the band, and its size is rough", "VASP supplied the band edges' small steps from the k-mesh to the true extrema, and the spin–orbit shift"], "caution": "Some of these results are doubtful; see the notes after them.", "electron_barrier_eV": 0.4, "hole_barrier_eV": 0.25, "hse06_band_gap_eV": 0.65, "interface_energy_J_per_m2": 0.44, "interface_energy_with_no_reservoir_J_per_m2": 0.62, "values_are": "means over the cells", "cells_without_a_result": 0, "barrier_standard_error_eV": 0.09, "barrier_standard_error_is": "from these cells' scatter", "chemical_potentials_against_the_elements_eV": {"Ge": 0.0, "Hf": -0.25, "Mo": -0.13}, "cells": [{"contact_face": "(111)", "contact_strains_percent": [6.3, 2.3], "area_angstrom2": 80.5, "formula": "Ge76Hf27Mo39", "electron_barrier_eV": 0.54, "hole_barrier_eV": 0.11, "interface_energy_J_per_m2": 0.41, "depth_of_the_deepest_atom_whose_bonding_differs_from_the_bulks_angstrom": 4.5, "k_mesh": [6, 2, 1], "largest_force_eV_per_angstrom": 0.085, "relaxation_settled": true, "thickest_mixed_layer_angstrom": 0.8, "contact_atoms": 66, "contact_atoms_over_3.6_angstrom_from_the_semiconductors": 45, "structure_from_the_learned_potential": {"lattice_angstrom": [[4.013, 4.013, 0.0], [-12.04, 8.027, 0.0], [-1.028, -2.536, 36.348]], "species": ["Mo", "Mo", "Mo", "Mo", "Mo", "Mo", "Mo", "Mo", "Mo", "Hf", "Hf", "Hf", "Mo", "Mo", "Mo", "Hf", "Hf", "Hf", "Ge", "Ge", "Ge", "Ge", "Ge", "Ge", "Ge", "Hf", "Hf", "Ge", "Ge", "Ge", "Ge", "Ge", "Ge", "Ge", "Ge", "Ge", "Ge", "Ge", "Ge", "Ge", "Ge", "Ge", "Ge", "Ge", "Ge", "Ge", "Ge", "Ge", "Ge", "Ge", "Ge", "Ge", "Ge", "Ge", "Ge", "Ge", "Ge", "Ge", "Ge", "Ge", "Ge", "Ge", "Ge", "Ge", "Ge", "Ge", "Ge", "Ge", "Ge", "Ge", "Ge", "Ge", "Ge", "Ge", "Ge", "Ge", "Ge", "Ge", "Ge", "Ge", "Ge", "Ge", "Ge", "Ge", "Ge", "Ge", "Ge", "Ge", "Hf", "Ge", "Ge", "Ge", "Ge", "Ge", "Ge", "Ge", "Ge", "Hf", "Hf", "Hf", "Mo", "Mo", "Mo", "Hf", "Hf", "Hf", "Mo", "Mo", "Mo", "Mo", "Mo", "Mo", "Mo", "Mo", "Mo", "Hf", "Hf", "Hf", "Mo", "Mo", "Mo", "Hf", "Hf", "Hf", "Mo", "Mo", "Mo", "Mo", "Mo", "Mo", "Mo", "Mo", "Mo", "Hf", "Hf", "Hf", "Mo", "Mo", "Mo", "Hf", "Hf", "Hf"], "cartesian_positions_angstrom": [[-6.831, 9.869, -13.405], [-6.141, 7.215, -13.388], [-4.149, 9.209, -13.382], [2.539, 2.533, -13.361], [0.552, 0.533, -13.35], [-5.42, 4.562, -13.317], [-0.068, 3.234, -13.312], [-2.722, 3.918, -13.297], [-0.721, 5.963, -13.305], [-8.817, 7.792, -11.894], [-3.427, 6.575, -11.837], [1.92, 5.256, -11.791], [-6.652, 5.644, -11.351], [4.051, 2.974, -11.317], [-1.109, 4.462, -11.256], [-5.78, 8.736, -10.818], [1.037, 2.069, -10.776], [-4.18, 3.613, -10.606], [-3.102, 8.02, -9.446], [-10.295, 7.26, -9.543], [-8.489, 9.21, -9.528], [-1.391, 2.737, -9.39], [-2.219, 5.672, -9.308], [-5.067, 6.178, -9.45], [2.815, 4.068, -9.251], [-7.808, 6.555, -8.748], [0.372, 5.168, -8.731], [-5.796, 8.245, -8.018], [-3.511, 3.913, -7.371], [4.434, 4.082, -7.158], [-3.638, 8.038, -6.876], [-8.971, 8.361, -7.091], [-0.992, 3.786, -6.932], [-0.038, 1.954, -5.645], [-7.985, 6.18, -5.713], [-8.028, 10.151, -5.69], [-0.006, 5.964, -5.775], [-3.978, 5.85, -5.727], [-6.02, 10.033, -4.257], [-2.007, 6.02, -4.257], [-6.02, 6.02, -4.257], [2.007, 2.007, -4.257], [-2.007, 2.007, -4.257], [-10.033, 8.027, -2.838], [-2.007, 8.027, -2.838], [-6.02, 8.027, -2.838], [2.007, 4.013, -2.838], [-2.007, 4.013, -2.838], [-4.013, 8.027, -1.419], [0.0, 4.013, -1.419], [-4.013, 4.013, -1.419], [-8.027, 8.027, -1.419], [4.013, 4.013, -1.419], [-8.027, 6.02, 0.0], [0.0, 6.02, 0.0], [-4.013, 6.02, 0.0], [-8.027, 10.033, 0.0], [0.0, 2.007, 0.0], [-2.007, 6.02, 1.419], [2.007, 2.007, 1.419], [-2.007, 2.007, 1.419], [-6.02, 6.02, 1.419], [-6.02, 10.033, 1.419], [-2.007, 8.027, 2.838], [2.007, 4.013, 2.838], [-2.007, 4.013, 2.838], [-6.02, 8.027, 2.838], [-10.033, 8.027, 2.838], [0.0, 4.013, 4.257], [-8.027, 8.027, 4.257], [4.013, 4.013, 4.257], [-4.013, 4.013, 4.257], [-4.013, 8.027, 4.257], [-0.038, 5.983, 5.682], [-8.016, 9.979, 5.676], [0.049, 2.072, 5.642], [-4.002, 6.06, 5.706], [-8.014, 5.989, 5.765], [-1.987, 1.997, 6.988], [2.025, 2.024, 7.112], [-5.958, 6.022, 7.214], [-6.066, 9.938, 7.18], [-2.008, 6.096, 7.194], [-10.752, 8.019, 8.278], [2.781, 4.079, 8.286], [-2.605, 3.888, 8.379], [-5.119, 4.17, 8.718], [-6.178, 7.957, 8.798], [-2.381, 6.14, 10.047], [-7.968, 7.14, 10.421], [-8.433, 10.043, 10.625], [-5.049, 6.592, 10.703], [-10.589, 7.975, 10.716], [2.783, 4.513, 10.696], [-7.032, 4.747, 10.722], [0.077, 5.423, 10.728], [-1.752, 3.522, 10.795], [-5.811, 9.299, 11.972], [0.873, 2.633, 12.059], [-4.43, 4.034, 12.072], [-8.865, 8.407, 12.56], [-3.502, 7.162, 12.618], [-2.26, 1.78, 12.608], [-6.653, 6.26, 13.099], [-8.05, 11.564, 13.123], [-1.354, 4.971, 13.167], [-9.363, 6.886, 14.587], [-4.665, 8.26, 14.61], [-7.336, 8.913, 14.604], [-10.032, 9.571, 14.617], [-0.645, 2.226, 14.645], [-4.002, 5.577, 14.645], [1.339, 4.209, 14.647], [-3.326, 2.904, 14.669], [-1.964, 7.599, 14.658], [-8.018, 11.583, 16.22], [-6.676, 6.246, 16.217], [-1.317, 4.904, 16.257], [-5.796, 9.37, 16.692], [-4.437, 4.016, 16.738], [0.898, 2.67, 16.72], [-8.924, 8.474, 17.232], [-3.563, 7.145, 17.252], [-2.217, 1.784, 17.268], [-6.252, 7.807, 18.791], [-0.884, 6.47, 18.84], [0.443, 1.119, 18.819], [-6.922, 10.482, 18.8], [-5.569, 5.132, 18.815], [-0.212, 3.794, 18.837], [-8.256, 5.8, 18.792], [-2.883, 4.465, 18.837], [2.453, 3.124, 18.821], [-8.937, 8.478, 20.364], [-3.565, 7.136, 20.376], [-2.218, 1.799, 20.404], [-6.711, 6.25, 20.891], [-1.321, 4.928, 20.945], [-8.045, 11.605, 20.923], [-5.829, 9.366, 21.365], [-4.456, 4.028, 21.409], [0.888, 2.704, 21.429]]}, "structure_relaxed_in_r2scan": {"lattice_angstrom": [[4.013, 4.013, 0.0], [-12.04, 8.027, 0.0], [-1.064, -2.434, 36.342]], "species": ["Mo", "Mo", "Mo", "Mo", "Mo", "Mo", "Mo", "Mo", "Mo", "Hf", "Hf", "Hf", "Mo", "Mo", "Mo", "Hf", "Hf", "Hf", "Ge", "Ge", "Ge", "Ge", "Ge", "Ge", "Ge", "Hf", "Hf", "Ge", "Ge", "Ge", "Ge", "Ge", "Ge", "Ge", "Ge", "Ge", "Ge", "Ge", "Ge", "Ge", "Ge", "Ge", "Ge", "Ge", "Ge", "Ge", "Ge", "Ge", "Ge", "Ge", "Ge", "Ge", "Ge", "Ge", "Ge", "Ge", "Ge", "Ge", "Ge", "Ge", "Ge", "Ge", "Ge", "Ge", "Ge", "Ge", "Ge", "Ge", "Ge", "Ge", "Ge", "Ge", "Ge", "Ge", "Ge", "Ge", "Ge", "Ge", "Ge", "Ge", "Ge", "Ge", "Ge", "Ge", "Ge", "Ge", "Ge", "Ge", "Hf", "Ge", "Ge", "Ge", "Ge", "Ge", "Ge", "Ge", "Ge", "Hf", "Hf", "Hf", "Mo", "Mo", "Mo", "Hf", "Hf", "Hf", "Mo", "Mo", "Mo", "Mo", "Mo", "Mo", "Mo", "Mo", "Mo", "Hf", "Hf", "Hf", "Mo", "Mo", "Mo", "Hf", "Hf", "Hf", "Mo", "Mo", "Mo", "Mo", "Mo", "Mo", "Mo", "Mo", "Mo", "Hf", "Hf", "Hf", "Mo", "Mo", "Mo", "Hf", "Hf", "Hf"], "cartesian_positions_angstrom": [[-6.816, 9.801, -13.39], [-6.11, 7.115, -13.392], [-4.115, 9.145, -13.368], [2.562, 2.482, -13.342], [0.583, 0.47, -13.308], [-5.377, 4.468, -13.343], [-0.041, 3.181, -13.323], [-2.679, 3.841, -13.302], [-0.687, 5.883, -13.311], [-8.824, 7.711, -11.853], [-3.384, 6.509, -11.844], [1.959, 5.209, -11.778], [-6.646, 5.524, -11.337], [4.106, 2.889, -11.284], [-1.068, 4.414, -11.187], [-5.735, 8.614, -10.914], [1.094, 2.105, -10.807], [-4.131, 3.526, -10.67], [-3.155, 7.922, -9.385], [-10.291, 7.023, -9.398], [-8.451, 9.098, -9.473], [-1.35, 2.686, -9.346], [-2.217, 5.61, -9.292], [-5.102, 6.16, -9.446], [2.852, 4.048, -9.222], [-7.768, 6.456, -8.642], [0.412, 5.121, -8.744], [-5.889, 8.34, -8.074], [-3.47, 3.933, -7.334], [4.436, 4.135, -7.116], [-3.743, 8.101, -6.883], [-9.03, 8.362, -7.032], [-0.975, 3.814, -6.879], [-0.032, 1.992, -5.619], [-8.002, 6.265, -5.692], [-8.014, 10.163, -5.698], [-0.009, 5.982, -5.774], [-3.989, 5.898, -5.716], [-6.02, 10.033, -4.257], [-2.007, 6.02, -4.257], [-6.02, 6.02, -4.257], [2.007, 2.007, -4.257], [-2.007, 2.007, -4.257], [-10.033, 8.027, -2.838], [-2.007, 8.027, -2.838], [-6.02, 8.027, -2.838], [2.007, 4.013, -2.838], [-2.007, 4.013, -2.838], [-4.013, 8.027, -1.419], [0.0, 4.013, -1.419], [-4.013, 4.013, -1.419], [-8.027, 8.027, -1.419], [4.013, 4.013, -1.419], [-8.027, 6.02, 0.0], [0.0, 6.02, 0.0], [-4.013, 6.02, 0.0], [-8.027, 10.033, 0.0], [0.0, 2.007, 0.0], [-2.007, 6.02, 1.419], [2.007, 2.007, 1.419], [-2.007, 2.007, 1.419], [-6.02, 6.02, 1.419], [-6.02, 10.033, 1.419], [-2.007, 8.027, 2.838], [2.007, 4.013, 2.838], [-2.007, 4.013, 2.838], [-6.02, 8.027, 2.838], [-10.033, 8.027, 2.838], [0.0, 4.013, 4.257], [-8.027, 8.027, 4.257], [4.013, 4.013, 4.257], [-4.013, 4.013, 4.257], [-4.013, 8.027, 4.257], [-0.029, 5.989, 5.68], [-8.006, 9.982, 5.673], [0.059, 2.065, 5.632], [-3.997, 6.059, 5.69], [-8.018, 5.981, 5.735], [-1.975, 2.003, 6.977], [2.036, 2.034, 7.11], [-5.973, 5.963, 7.145], [-6.048, 9.947, 7.191], [-1.999, 6.069, 7.183], [-10.764, 8.03, 8.269], [2.789, 4.082, 8.261], [-2.612, 3.914, 8.348], [-5.127, 4.138, 8.651], [-6.263, 7.884, 8.684], [-2.384, 6.17, 10.076], [-7.96, 7.159, 10.436], [-8.365, 9.995, 10.556], [-5.08, 6.681, 10.615], [-10.626, 8.044, 10.695], [2.56, 4.296, 10.656], [-7.086, 4.779, 10.633], [0.091, 5.573, 10.652], [-1.726, 3.578, 10.735], [-5.774, 9.371, 12.104], [0.853, 2.634, 12.184], [-4.433, 4.072, 12.073], [-8.855, 8.411, 12.566], [-3.533, 7.202, 12.597], [-2.249, 1.837, 12.562], [-6.646, 6.275, 13.105], [-8.048, 11.55, 13.12], [-1.332, 4.983, 13.144], [-9.337, 6.908, 14.616], [-4.655, 8.275, 14.65], [-7.333, 8.926, 14.625], [-10.03, 9.58, 14.647], [-0.662, 2.239, 14.638], [-3.981, 5.608, 14.614], [1.348, 4.214, 14.641], [-3.306, 2.917, 14.634], [-1.948, 7.612, 14.664], [-8.022, 11.599, 16.205], [-6.669, 6.271, 16.206], [-1.319, 4.924, 16.224], [-5.784, 9.378, 16.724], [-4.437, 4.038, 16.725], [0.905, 2.676, 16.731], [-8.912, 8.489, 17.224], [-3.544, 7.152, 17.241], [-2.207, 1.792, 17.232], [-6.25, 7.822, 18.818], [-0.873, 6.489, 18.821], [0.443, 1.151, 18.818], [-6.919, 10.499, 18.814], [-5.572, 5.148, 18.817], [-0.2, 3.826, 18.824], [-8.255, 5.817, 18.806], [-2.883, 4.489, 18.812], [2.461, 3.148, 18.834], [-8.948, 8.509, 20.396], [-3.573, 7.157, 20.394], [-2.219, 1.835, 20.413], [-6.711, 6.27, 20.892], [-1.316, 4.96, 20.923], [-8.037, 11.633, 20.917], [-5.834, 9.387, 21.404], [-4.446, 4.038, 21.416], [0.9, 2.74, 21.446]]}}, {"contact_face": "(311)", "contact_strains_percent": [6.3, -3.8], "area_angstrom2": 48.3, "formula": "Ge44Hf16Mo23", "electron_barrier_eV": 0.42, "hole_barrier_eV": 0.23, "interface_energy_J_per_m2": 0.48, "depth_of_the_deepest_atom_whose_bonding_differs_from_the_bulks_angstrom": 5.8, "k_mesh": [6, 4, 1], "largest_force_eV_per_angstrom": 0.108, "relaxation_settled": true, "thickest_mixed_layer_angstrom": 3.6, "contact_atoms": 39, "contact_atoms_over_3.6_angstrom_from_the_semiconductors": 21, "structure_from_the_learned_potential": {"lattice_angstrom": [[4.013, 4.013, 0.0], [-8.027, 4.013, 0.0], [0.306, -3.554, 34.349]], "species": ["Hf", "Mo", "Mo", "Mo", "Hf", "Mo", "Hf", "Mo", "Mo", "Hf", "Mo", "Ge", "Ge", "Ge", "Ge", "Ge", "Ge", "Hf", "Hf", "Ge", "Ge", "Ge", "Ge", "Ge", "Ge", "Ge", "Ge", "Ge", "Ge", "Ge", "Ge", "Ge", "Ge", "Ge", "Ge", "Ge", "Ge", "Ge", "Ge", "Ge", "Ge", "Ge", "Ge", "Ge", "Ge", "Ge", "Ge", "Ge", "Ge", "Ge", "Ge", "Ge", "Hf", "Hf", "Ge", "Ge", "Ge", "Ge", "Ge", "Hf", "Mo", "Mo", "Mo", "Hf", "Mo", "Hf", "Mo", "Mo", "Mo", "Hf", "Mo", "Hf", "Mo", "Mo", "Mo", "Hf", "Mo", "Hf", "Mo", "Mo", "Mo", "Hf", "Mo"], "cartesian_positions_angstrom": [[-5.16, 4.093, -14.206], [-2.241, 3.213, -13.896], [-0.231, 5.204, -13.882], [-4.252, 7.188, -13.929], [0.653, 2.315, -13.732], [-2.577, 5.542, -12.804], [2.209, 4.821, -12.1], [-6.961, 3.83, -11.54], [-0.963, 4.042, -11.438], [-4.055, 3.112, -11.452], [-5.007, 5.885, -11.696], [0.585, 2.199, -11.03], [-2.716, 5.544, -10.114], [0.868, 5.29, -9.774], [3.104, 3.636, -9.715], [-5.374, 4.378, -9.403], [-0.348, 3.144, -8.897], [-3.002, 3.622, -8.155], [1.943, 2.209, -7.496], [-3.754, 7.984, -7.3], [1.608, 4.973, -7.401], [-0.783, 4.139, -6.557], [-3.852, 5.695, -5.956], [-0.025, 1.97, -5.578], [0.032, 6.443, -5.753], [-2.007, 2.007, -4.257], [-2.007, 6.02, -4.257], [-6.02, 6.02, -4.257], [-2.007, 4.013, -2.838], [-6.02, 4.013, -2.838], [2.007, 4.013, -2.838], [0.0, 0.0, -1.419], [0.0, 4.013, -1.419], [-4.013, 4.013, -1.419], [0.0, 2.007, 0.0], [0.0, 6.02, 0.0], [-4.013, 6.02, 0.0], [-2.007, 6.02, 1.419], [2.007, 2.007, 1.419], [-2.007, 2.007, 1.419], [-6.02, 4.013, 2.838], [2.007, 4.013, 2.838], [-2.007, 4.013, 2.838], [0.0, 4.013, 4.257], [-4.013, 4.013, 4.257], [-8.027, 4.013, 4.257], [-0.108, 6.025, 5.758], [-3.876, 6.025, 5.745], [0.062, 1.998, 5.619], [2.115, 2.914, 6.853], [-2.04, 1.39, 6.913], [-1.865, 5.674, 7.534], [0.331, 1.594, 8.389], [-4.372, 5.877, 8.875], [-0.442, 4.127, 9.082], [-6.191, 3.586, 9.261], [2.173, 4.803, 9.475], [-3.346, 3.323, 9.941], [1.482, 2.466, 10.686], [-1.976, 5.628, 11.252], [-1.045, 2.748, 11.279], [0.759, 4.836, 11.496], [-5.05, 4.686, 11.486], [3.87, 3.883, 11.639], [-3.404, 3.138, 12.642], [1.32, 2.393, 13.427], [-5.825, 3.504, 13.67], [-1.761, 1.486, 13.668], [-3.784, 5.513, 13.693], [-0.876, 4.595, 14.001], [3.863, 3.861, 14.768], [-3.419, 3.122, 15.669], [1.507, 4.214, 15.929], [-2.502, 6.223, 15.936], [-0.505, 2.21, 15.922], [-5.611, 5.315, 16.222], [-0.857, 4.572, 17.068], [3.886, 3.845, 17.874], [-3.228, 4.927, 18.195], [0.779, 2.932, 18.176], [-5.239, 2.928, 18.179], [-2.311, 2.015, 18.462], [-5.596, 5.312, 19.306]]}, "structure_relaxed_in_r2scan": {"lattice_angstrom": [[4.013, 4.013, 0.0], [-8.027, 4.013, 0.0], [0.3, -3.592, 34.394]], "species": ["Hf", "Mo", "Mo", "Mo", "Hf", "Mo", "Hf", "Mo", "Mo", "Hf", "Mo", "Ge", "Ge", "Ge", "Ge", "Ge", "Ge", "Hf", "Hf", "Ge", "Ge", "Ge", "Ge", "Ge", "Ge", "Ge", "Ge", "Ge", "Ge", "Ge", "Ge", "Ge", "Ge", "Ge", "Ge", "Ge", "Ge", "Ge", "Ge", "Ge", "Ge", "Ge", "Ge", "Ge", "Ge", "Ge", "Ge", "Ge", "Ge", "Ge", "Ge", "Ge", "Hf", "Hf", "Ge", "Ge", "Ge", "Ge", "Ge", "Hf", "Mo", "Mo", "Mo", "Hf", "Mo", "Hf", "Mo", "Mo", "Mo", "Hf", "Mo", "Hf", "Mo", "Mo", "Mo", "Hf", "Mo", "Hf", "Mo", "Mo", "Mo", "Hf", "Mo"], "cartesian_positions_angstrom": [[-5.163, 4.132, -14.22], [-2.223, 3.237, -13.892], [-0.223, 5.246, -13.906], [-4.238, 7.208, -13.969], [0.669, 2.328, -13.77], [-2.561, 5.567, -12.822], [2.197, 4.802, -12.086], [-6.945, 3.851, -11.569], [-0.966, 4.032, -11.434], [-4.04, 3.118, -11.474], [-4.981, 5.901, -11.721], [0.607, 2.212, -11.057], [-2.692, 5.56, -10.114], [0.85, 5.306, -9.762], [3.139, 3.578, -9.708], [-5.329, 4.444, -9.432], [-0.338, 3.135, -8.895], [-3.023, 3.633, -8.131], [1.922, 2.166, -7.479], [-3.751, 7.979, -7.287], [1.598, 4.985, -7.372], [-0.826, 4.169, -6.556], [-3.868, 5.707, -5.937], [-0.042, 2.025, -5.586], [0.037, 6.456, -5.741], [-2.007, 2.007, -4.257], [-2.007, 6.02, -4.257], [-6.02, 6.02, -4.257], [-2.007, 4.013, -2.838], [-6.02, 4.013, -2.838], [2.007, 4.013, -2.838], [0.0, 0.0, -1.419], [0.0, 4.013, -1.419], [-4.013, 4.013, -1.419], [0.0, 2.007, 0.0], [0.0, 6.02, 0.0], [-4.013, 6.02, 0.0], [-2.007, 6.02, 1.419], [2.007, 2.007, 1.419], [-2.007, 2.007, 1.419], [-6.02, 4.013, 2.838], [2.007, 4.013, 2.838], [-2.007, 4.013, 2.838], [0.0, 4.013, 4.257], [-4.013, 4.013, 4.257], [-8.027, 4.013, 4.257], [-0.097, 6.02, 5.742], [-3.834, 6.019, 5.72], [0.066, 2.008, 5.604], [2.151, 2.87, 6.828], [-2.014, 1.354, 6.875], [-1.855, 5.64, 7.526], [0.386, 1.53, 8.376], [-4.353, 5.865, 8.863], [-0.414, 4.088, 9.06], [-6.169, 3.555, 9.281], [2.187, 4.782, 9.419], [-3.401, 3.383, 9.949], [1.444, 2.483, 10.679], [-2.006, 5.622, 11.274], [-1.1, 2.78, 11.237], [0.758, 4.868, 11.44], [-5.084, 4.726, 11.5], [3.832, 3.914, 11.661], [-3.447, 3.128, 12.644], [1.273, 2.421, 13.428], [-5.847, 3.499, 13.689], [-1.807, 1.511, 13.665], [-3.811, 5.534, 13.693], [-0.902, 4.575, 13.996], [3.845, 3.885, 14.782], [-3.429, 3.114, 15.685], [1.5, 4.206, 15.953], [-2.526, 6.231, 15.951], [-0.509, 2.214, 15.933], [-5.62, 5.323, 16.216], [-0.863, 4.568, 17.075], [3.879, 3.844, 17.907], [-3.23, 4.932, 18.197], [0.787, 2.935, 18.182], [-5.253, 2.925, 18.176], [-2.315, 2.018, 18.482], [-5.606, 5.31, 19.328]]}}, {"contact_face": "(100)", "contact_strains_percent": [6.3, 6.3], "area_angstrom2": 64.4, "formula": "Ge60Hf21Mo32", "electron_barrier_eV": 0.24, "hole_barrier_eV": 0.41, "interface_energy_J_per_m2": 0.45, "rough_electron_barriers_at_the_semiconductors_upper_and_lower_faces_from_the_field_in_its_middle_eV": [0.16, 0.32], "depth_of_the_deepest_atom_whose_bonding_differs_from_the_bulks_angstrom": 5.7, "k_mesh": [4, 4, 1], "largest_force_eV_per_angstrom": 0.094, "relaxation_settled": true, "thickest_mixed_layer_angstrom": 2.3, "contact_atoms": 53, "contact_atoms_over_3.6_angstrom_from_the_semiconductors": 34, "structure_from_the_learned_potential": {"lattice_angstrom": [[8.027, 0.0, 0.0], [0.0, 8.027, 0.0], [-2.032, 4.218, 35.903]], "species": ["Mo", "Mo", "Mo", "Mo", "Hf", "Hf", "Mo", "Mo", "Mo", "Mo", "Hf", "Hf", "Ge", "Ge", "Ge", "Ge", "Ge", "Ge", "Ge", "Ge", "Hf", "Ge", "Ge", "Ge", "Ge", "Ge", "Ge", "Ge", "Ge", "Ge", "Ge", "Ge", "Ge", "Ge", "Ge", "Ge", "Ge", "Ge", "Ge", "Ge", "Ge", "Ge", "Ge", "Ge", "Ge", "Ge", "Ge", "Ge", "Ge", "Ge", "Ge", "Ge", "Ge", "Ge", "Ge", "Ge", "Ge", "Ge", "Ge", "Ge", "Ge", "Ge", "Ge", "Ge", "Ge", "Hf", "Hf", "Ge", "Ge", "Ge", "Ge", "Ge", "Ge", "Ge", "Ge", "Hf", "Hf", "Mo", "Mo", "Mo", "Mo", "Hf", "Hf", "Mo", "Mo", "Mo", "Mo", "Hf", "Hf", "Mo", "Mo", "Mo", "Mo", "Hf", "Hf", "Mo", "Mo", "Mo", "Mo", "Hf", "Hf", "Mo", "Mo", "Mo", "Mo", "Hf", "Hf", "Mo", "Mo", "Mo", "Mo", "Hf", "Hf"], "cartesian_positions_angstrom": [[7.13, 0.45, -12.685], [5.1, 6.462, -12.689], [1.07, 2.458, -12.684], [3.111, 4.49, -12.682], [6.067, 3.435, -11.928], [2.061, 7.479, -11.893], [5.058, 0.462, -11.084], [1.077, 4.486, -10.993], [3.069, 2.483, -10.913], [7.136, 6.472, -10.852], [0.101, 1.495, -10.086], [4.129, 5.512, -10.084], [6.956, 4.287, -9.441], [2.979, 0.36, -9.413], [5.248, 2.407, -9.378], [1.313, 6.46, -9.31], [6.059, -0.173, -8.831], [2.018, 3.641, -8.709], [4.2, 3.749, -7.466], [0.232, -0.022, -7.462], [6.035, 5.752, -7.309], [4.018, -0.019, -7.153], [0.067, 3.791, -7.122], [3.921, 5.922, -5.721], [4.021, 1.99, -5.703], [0.105, 6.028, -5.75], [-0.005, 1.816, -5.671], [6.02, 2.007, -4.257], [6.02, 6.02, -4.257], [2.007, 2.007, -4.257], [2.007, 6.02, -4.257], [6.02, 4.013, -2.838], [6.02, 8.027, -2.838], [2.007, 4.013, -2.838], [2.007, 8.027, -2.838], [0.0, 0.0, -1.419], [0.0, 4.013, -1.419], [4.013, 0.0, -1.419], [4.013, 4.013, -1.419], [0.0, 2.007, 0.0], [0.0, 6.02, 0.0], [4.013, 2.007, 0.0], [4.013, 6.02, 0.0], [2.007, 6.02, 1.419], [2.007, 2.007, 1.419], [6.02, 6.02, 1.419], [6.02, 2.007, 1.419], [2.007, 8.027, 2.838], [2.007, 4.013, 2.838], [6.02, 8.027, 2.838], [6.02, 4.013, 2.838], [4.013, 4.013, 4.257], [4.013, 0.0, 4.257], [8.027, 4.013, 4.257], [8.027, 0.0, 4.257], [4.004, 6.019, 5.691], [4.026, 2.001, 5.685], [8.039, 6.014, 5.685], [8.017, 2.006, 5.691], [6.074, 5.86, 7.114], [2.061, 1.847, 7.114], [1.95, 6.008, 7.174], [5.964, 1.994, 7.174], [6.123, 7.893, 8.675], [2.11, 3.88, 8.675], [4.034, 5.894, 8.884], [0.021, 1.88, 8.884], [1.863, 7.886, 9.064], [5.877, 3.873, 9.064], [4.086, -0.059, 10.513], [0.073, 3.955, 10.513], [0.846, 6.62, 11.031], [4.859, 2.606, 11.03], [7.197, 0.515, 11.135], [3.184, 4.528, 11.135], [6.002, 5.734, 11.753], [1.988, 1.721, 11.752], [7.046, 2.683, 12.61], [3.033, 6.697, 12.61], [5.095, 0.662, 12.738], [1.081, 4.676, 12.738], [4.093, 3.641, 13.614], [0.08, 7.655, 13.614], [7.039, 4.67, 14.376], [3.026, 0.657, 14.376], [1.053, 2.649, 14.392], [5.067, 6.663, 14.393], [6.1, 1.672, 15.291], [2.087, 5.686, 15.292], [5.07, 4.68, 16.16], [1.058, 0.667, 16.159], [7.066, 6.67, 16.167], [3.052, 2.657, 16.168], [0.053, 3.672, 17.042], [4.067, 7.686, 17.044], [3.065, 4.67, 17.929], [7.079, 0.656, 17.927], [1.054, 6.677, 17.931], [5.067, 2.662, 17.93], [2.057, 1.663, 18.806], [6.071, 5.676, 18.805], [1.046, 4.668, 19.673], [5.067, 0.662, 19.681], [3.062, 6.686, 19.676], [7.07, 2.664, 19.68], [4.06, 3.667, 20.561], [0.043, 7.687, 20.563], [7.067, 4.676, 21.449], [3.052, 0.672, 21.448], [5.081, 6.672, 21.435], [1.053, 2.659, 21.442], [6.056, 1.673, 22.339], [2.027, 5.691, 22.3]]}, "structure_relaxed_in_r2scan": {"lattice_angstrom": [[8.027, 0.0, 0.0], [0.0, 8.027, 0.0], [-2.045, 4.241, 35.945]], "species": ["Mo", "Mo", "Mo", "Mo", "Hf", "Hf", "Mo", "Mo", "Mo", "Mo", "Hf", "Hf", "Ge", "Ge", "Ge", "Ge", "Ge", "Ge", "Ge", "Ge", "Hf", "Ge", "Ge", "Ge", "Ge", "Ge", "Ge", "Ge", "Ge", "Ge", "Ge", "Ge", "Ge", "Ge", "Ge", "Ge", "Ge", "Ge", "Ge", "Ge", "Ge", "Ge", "Ge", "Ge", "Ge", "Ge", "Ge", "Ge", "Ge", "Ge", "Ge", "Ge", "Ge", "Ge", "Ge", "Ge", "Ge", "Ge", "Ge", "Ge", "Ge", "Ge", "Ge", "Ge", "Ge", "Hf", "Hf", "Ge", "Ge", "Ge", "Ge", "Ge", "Ge", "Ge", "Ge", "Hf", "Hf", "Mo", "Mo", "Mo", "Mo", "Hf", "Hf", "Mo", "Mo", "Mo", "Mo", "Hf", "Hf", "Mo", "Mo", "Mo", "Mo", "Hf", "Hf", "Mo", "Mo", "Mo", "Mo", "Hf", "Hf", "Mo", "Mo", "Mo", "Mo", "Hf", "Hf", "Mo", "Mo", "Mo", "Mo", "Hf", "Hf"], "cartesian_positions_angstrom": [[7.121, 0.425, -12.729], [5.086, 6.435, -12.728], [1.071, 2.444, -12.724], [3.098, 4.444, -12.729], [6.045, 3.422, -11.994], [2.054, 7.462, -11.937], [5.045, 0.423, -11.091], [1.059, 4.464, -11.018], [3.037, 2.434, -10.915], [7.098, 6.451, -10.89], [0.075, 1.47, -10.132], [4.138, 5.426, -10.122], [6.946, 4.266, -9.496], [3.001, 0.29, -9.404], [5.212, 2.43, -9.417], [1.24, 6.484, -9.359], [6.003, -0.175, -8.82], [2.019, 3.653, -8.715], [4.214, 3.766, -7.456], [0.165, 0.066, -7.502], [6.058, 5.741, -7.34], [4.009, -0.021, -7.128], [0.06, 3.796, -7.13], [3.949, 5.94, -5.692], [4.013, 1.998, -5.709], [0.081, 6.063, -5.748], [0.005, 1.839, -5.665], [6.02, 2.007, -4.257], [6.02, 6.02, -4.257], [2.007, 2.007, -4.257], [2.007, 6.02, -4.257], [6.02, 4.013, -2.838], [6.02, 8.027, -2.838], [2.007, 4.013, -2.838], [2.007, 8.027, -2.838], [0.0, 0.0, -1.419], [0.0, 4.013, -1.419], [4.013, 0.0, -1.419], [4.013, 4.013, -1.419], [0.0, 2.007, 0.0], [0.0, 6.02, 0.0], [4.013, 2.007, 0.0], [4.013, 6.02, 0.0], [2.007, 6.02, 1.419], [2.007, 2.007, 1.419], [6.02, 6.02, 1.419], [6.02, 2.007, 1.419], [2.007, 8.027, 2.838], [2.007, 4.013, 2.838], [6.02, 8.027, 2.838], [6.02, 4.013, 2.838], [4.013, 4.013, 4.257], [4.013, 0.0, 4.257], [8.027, 4.013, 4.257], [8.027, 0.0, 4.257], [3.992, 6.026, 5.682], [4.016, 2.006, 5.678], [8.03, 6.02, 5.678], [8.004, 2.012, 5.683], [6.059, 5.802, 7.062], [2.045, 1.788, 7.06], [1.946, 6.003, 7.176], [5.959, 1.992, 7.177], [6.169, 7.834, 8.594], [2.158, 3.818, 8.595], [4.085, 5.788, 8.836], [0.073, 1.775, 8.835], [1.883, 7.776, 9.157], [5.896, 3.763, 9.158], [4.194, -0.13, 10.452], [0.182, 3.884, 10.45], [0.819, 6.626, 11.108], [4.833, 2.613, 11.109], [7.196, 0.509, 11.161], [3.182, 4.521, 11.161], [5.976, 5.676, 11.805], [1.967, 1.66, 11.806], [7.055, 2.673, 12.624], [3.04, 6.684, 12.623], [5.082, 0.618, 12.725], [1.067, 4.631, 12.724], [4.074, 3.633, 13.664], [0.062, 7.647, 13.663], [7.02, 4.649, 14.416], [3.008, 0.632, 14.416], [1.036, 2.645, 14.42], [5.048, 6.657, 14.42], [6.075, 1.656, 15.312], [2.06, 5.668, 15.314], [5.046, 4.661, 16.192], [1.032, 0.649, 16.192], [7.047, 6.662, 16.188], [3.032, 2.646, 16.188], [0.031, 3.661, 17.072], [4.045, 7.673, 17.073], [3.041, 4.66, 17.953], [7.052, 0.649, 17.952], [1.025, 6.671, 17.95], [5.04, 2.656, 17.949], [2.034, 1.653, 18.821], [6.048, 5.665, 18.821], [1.029, 4.659, 19.684], [5.044, 0.648, 19.692], [3.044, 6.677, 19.687], [7.058, 2.66, 19.692], [4.041, 3.666, 20.572], [0.022, 7.682, 20.564], [7.049, 4.659, 21.457], [3.03, 0.653, 21.45], [5.06, 6.676, 21.454], [1.03, 2.658, 21.462], [6.04, 1.666, 22.334], [2.011, 5.675, 22.314]]}}], "notes_on_the_results": {"notes": ["at electron barriers under 0.28 eV the Fermi level is inside r²SCAN's own conduction band, whose electrons may hold the barrier up", "in 2 of its 3 cells the two crystals have mixed, so the interface isn't abrupt: the barrier there is that of the mixed layer found, and not of the contact's own crystal and face, and the interface energy includes the heat of that reaction, as far as this thin cell and short search let it go", "the search could add or remove atoms at the chemical potentials given, as if from a reservoir, and the interface energy includes what that gained; had the two crystals been their only source, with pure elements left over, the same cells would give 0.62 J/m², or less if those elements reacted in turn"]}, "run_times": ["structure search with the learned potential PET-MAD, 3 runs (83 to 142 atoms): 392 to 641 s each on 16 vCPUs (AMD EPYC, Intel Xeon).", "r²SCAN relaxation in our DFT code, 3 runs (83 to 142 atoms): 106 to 413 s each on 16 vCPUs (AMD EPYC, Intel Xeon).", "r²SCAN single point in our DFT code (142 atoms): 832 s on 16 vCPUs (AMD EPYC).", "r²SCAN single point in our DFT code, 2 runs (83 to 113 atoms): 284 to 332 s each on 16 vCPUs (Intel Xeon)."]}